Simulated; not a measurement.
{"formula": "Ba3Ag2Ge3", "space_group": "Cmcm", "property": "electric field gradients and quadrupole couplings", "method": {"name": "r²SCAN", "program": "dft", "known_error": "In our tests on 74 crystals, none a known magnet or with a U, 83 quadrupole couplings lay typically 10% from the measured ones, but small ones can be far off, and in four salts with nearly degenerate d orbitals Fe's Mössbauer splittings were mostly 1.6 to 3 times too large."}, "notes": ["The gradients are for atoms at rest. Vzz is the tensor's principal value of largest size. A coupling is the size of eQVzz/h, for the isotope's tabulated quadrupole moment Q (Stone, IAEA, INDC(NDS)-0833, 2021). A site's number counts its element's sites in the structure's order.", "The gradients are those of the magnetic state, whose order, uneven filling of the orbitals or slight distortion can give a site a gradient or an asymmetry that the structure's symmetry forbids. Where it makes a site's atoms differ, the largest is given. An NQR line leaves out the hyperfine field of that order, which would split it."], "caution": "Some of these results are doubtful; see the notes after them.", "structure": {"cell": {"a": 4.74, "b": 12, "c": 16.762}, "sites": [["Ba", "4c", 0, 0.065, 0.25], ["Ba", "8f", 0, 0.3532, 0.0991], ["Ag", "8f", 0, 0.3552, 0.615], ["Ge", "4c", 0, 0.7701, 0.25], ["Ge", "8f", 0, 0.0782, 0.0458]], "relaxed_in": "r²SCAN", "starting_structure": "a calculated one from the Alexandria database"}, "values": {"sites": {"Ba1": {"Vzz_1e21_V_per_m2": 2.07, "asymmetry": 0.33, "Vzz_axis": "along a", "isotope": "137Ba", "quadrupole_coupling_size_MHz": 11.8, "highest_NQR_line_MHz": 6.02}, "Ba2": {"Vzz_1e21_V_per_m2": 6.48, "asymmetry": 0.64, "Vzz_axis": "at 25° to its shortest bond (to Ge)", "isotope": "137Ba", "quadrupole_coupling_size_MHz": 37.0, "highest_NQR_line_MHz": 19.7}, "Ag": {"Vzz_1e21_V_per_m2": 18.0, "asymmetry": 0.29}, "Ge1": {"Vzz_1e21_V_per_m2": 2.44, "asymmetry": 0.29, "isotope": "73Ge", "quadrupole_coupling_size_MHz": 11.6, "highest_NQR_line_MHz": 1.92}, "Ge2": {"Vzz_1e21_V_per_m2": 2.98, "asymmetry": 0.97, "isotope": "73Ge", "quadrupole_coupling_size_MHz": 14.1, "highest_NQR_line_MHz": 2.16}}}, "ground_state": {"method": "r²SCAN", "program": "dft", "energy_above_hull_meV_per_atom": 49, "magnetic_order": "ferromagnetic", "kind_of_order_is_decided_in_this_method": false}, "notes_on_the_results": {"notes": ["At Ag, Ge1 and Ge2, a coarser mesh of k-points may change the gradient by up to a quarter, or by 0.04 × 10²¹ V/m² where it is small.", "Where the asymmetry is near 1, Vzz's sign and axis say little.", "The remaining notes are on the crystal's structure and ground state.", "The magnetic order is undecided, since a rougher run with opposed spins, which are slight within the atomic spheres, ended near or below parallel spins and wasn't followed up. DFT often gives a metal weak moments that the real one lacks, so this one's may not be real."]}, "run_times": {"this_property": ["r²SCAN single point with electric field gradients, 2 runs (16 atoms, spin-polarised): 1.7 min (216 k-points) and 3.9 min (480 k-points) on 16 vCPUs (Intel Xeon)."]}}